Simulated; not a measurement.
{"material": "amorphous SiO₂/largely crystalline HfO₂ with an oxide layer of 50% Gd and 50% Nb", "family": "dipole layers between amorphous silica and largely crystalline hafnia", "design": {"dopant": "Nb", "codopant": "Gd", "share": 50}, "added_cations_1e14_per_cm2": {"Gd": 3.63, "Nb": 3.63}, "method": "Learned potentials made this structure. NEP89 quenched the two films, and PET-MAD relaxed them, and then, with every mass set to 25 u, melted the middle of the stack at 5000 K, held it at 3200 K for 4.5 ps, cooled it to 1400 K in 9 ps and then to 100 K, and relaxed it. r²SCAN in VASP at 420 eV (PAW, Γ point, dipole correction) then relaxed it for up to 12 steps, towards 0.12 eV/Å. Atoms tagged 0 stayed where the potentials put them, and those tagged 2 moved as one body. A threshold shift is the vacuum step of a blank, which is the same stack with a layer of HfO₂, less this stack's. The learned potential is poor for open 4f shells, so it melted Y in place of Gd, and only the DFT relaxation tells the two apart. There Gd is trivalent, with its 4f electrons held in the core, so their levels are left out of the gap. Our DFT code has no PAW file of Eu, Gd or Yb with 4f in the core, so VASP calculated these cells. The undoped ones are our DFT code's.", "check_against_measurements": "This method missed its check: for six elements, differences between mean shifts were 0.32 V off, where 0.25 was allowed and predicting no change gives 0.44. That supports a large change's direction, and not its size. The other quantities are unchecked. Measured with Gd alone, in other stacks: about −0.35 V from a cap of unknown dose, though +0.11 V without the gate's silicon overlayer (Caraveo-Frescas et al., Applied Physics Letters, 2012). No measured shift was compared for Nb.", "limits": "There is no silicon channel, gate metal or fixed charge, and the layer was put at the interface by hand. The potentials have no explicit long-range electrostatics. PET-MAD's energies favour large dipoles more than r²SCAN's do, so it probably exaggerates differences between layers. The slab's free faces can set its gap. The melt's height is fixed by an assumed volume for each oxide, which the added thickness mostly repeats.", "note": "This is one small glass. Its step scatters from glass to glass by 0.6 to 1.2 V, depending on the layer, so only the mean of many is a prediction. A state's shares are of its weight inside VASP's PAW spheres, and another division would give other shares.", "zero_of_the_shifts": "The blank only adds HfO₂ to HfO₂, which should shift nothing, yet its vacuum step lies 0.26 ± 0.05 V from that of the stack with no layer, for an unknown cause. So the zero of these shifts is unsure by about that much, and those from the blank were mostly more negative than the measured ones. This layer's mean shift is negative from the blank and positive from the stack with no layer, so the calculation doesn't show which way it moves a threshold.", "threshold_shift_of_all_cells_V": {"mean": -0.213, "standard_error": 0.074, "cells": 127, "mean_from_the_stack_with_no_layer": 0.05}, "r2SCAN": {"vacuum_step_hafnia_less_silica_eV": -0.716, "slab_gap_eV": 3.597, "highest_filled_state_shares": {"O": 0.92, "Si": 0.0, "Hf": 0.07, "Gd": 0.01, "Nb": 0.01}, "lowest_empty_state_shares": {"O": 0.14, "Si": 0.0, "Hf": 0.05, "Gd": 0.02, "Nb": 0.8}, "threshold_shift_V": -0.673, "largest_force_left_eV_per_angstrom": 0.313, "dopants": {"Gd": {"effective_coordination_number": 5.73, "oxygen_bond_angstrom": 2.336, "share_of_its_oxygens_on_Si": 0.33, "share_of_its_oxygens_on_Hf": 0.46}, "Nb": {"effective_coordination_number": 4.57, "oxygen_bond_angstrom": 1.955, "share_of_its_oxygens_on_Si": 0.0, "share_of_its_oxygens_on_Hf": 0.56}}, "Si_O_Si_bridges": 45, "oxygens_on_one_Si": 6, "O_O_bonds": 0}, "structure_from_the_learned_potentials": {"cell_angstrom": [10.5, 10.5, 29.0], "elements": "O O O Si O O Si Si O O O O O O Si O O Si Si O O O Si O O Si Si Si Si O O O Si Si O O O O O O O O O Si O Si O O O O O O Si Si Si O Si O Si O Si O O Si O Si Si O O O O O O O Hf O O O Hf O O O Hf O O O O Hf Hf Hf O Hf Hf Hf O Hf Hf O Hf O Hf Hf O O O Hf Hf O O O O O Hf O O O Hf O O O Hf Hf O Hf O Hf Hf O O O O O O O O O Hf O O O O O O O Gd Nb Gd O Nb O O O O Gd Nb O O O O O O O Nb O O Gd O O", "tags": "001010111011001110000110000011110101011110001100110011000111111100001100212122211211121222112121112111212212211112122212222121111112221122221212111111111111111111111111", "positions_angstrom": [[1.993, 1.491, 8.601], [4.124, 2.274, 7.204], [1.9, 9.375, 12.597], [9.264, 4.665, 5.68], [8.796, 8.988, 9.956], [5.684, 2.677, 5.172], [4.578, 10.234, 9.277], [3.5, 4.087, 10.89], [8.341, 0.988, 10.017], [8.797, 4.752, 7.234], [6.952, 8.546, 11.934], [0.85, 5.499, 8.9], [2.145, 7.383, 7.664], [10.11, 0.345, 8.356], [6.268, 5.208, 10.332], [9.31, 7.672, 12.265], [3.462, 3.649, 9.361], [0.971, 0.713, 7.593], [4.201, 2.12, 5.598], [4.209, 0.537, 5.236], [8.827, 8.846, 5.689], [3.412, 2.679, 11.75], [8.7, 10.31, 8.964], [0.707, 1.694, 6.31], [6.186, 9.282, 5.669], [2.077, 8.446, 6.431], [9.853, 7.606, 5.999], [4.667, 9.713, 6.057], [4.73, 1.576, 11.664], [4.32, 8.188, 11.817], [7.563, 4.943, 11.251], [6.562, 4.595, 8.854], [0.854, 7.152, 8.628], [8.888, 4.037, 11.036], [7.365, 2.613, 7.303], [4.987, 4.626, 11.141], [4.688, 10.034, 7.645], [3.194, 9.714, 10.045], [8.909, 5.102, 13.481], [0.938, 7.379, 10.274], [3.907, 0.298, 12.305], [10.065, 7.369, 7.625], [2.804, 2.816, 5.025], [7.881, 3.848, 8.221], [4.916, 1.186, 10.053], [9.25, 1.201, 11.381], [1.689, 9.894, 7.036], [1.978, 3.761, 7.302], [10.24, 4.928, 11.246], [5.974, 6.773, 10.212], [3.549, 8.567, 5.756], [7.71, 10.076, 7.692], [3.223, 9.39, 11.685], [9.197, 6.698, 13.581], [2.926, 2.761, 8.171], [8.186, 3.61, 5.006], [1.425, 3.113, 5.917], [5.743, 9.26, 9.806], [8.496, 8.902, 11.582], [8.859, 10.347, 12.246], [5.726, 8.157, 10.977], [8.83, 2.688, 11.944], [5.846, 2.086, 12.661], [0.952, 5.681, 10.5], [9.304, 6.249, 5.263], [7.235, 2.443, 5.681], [7.643, 9.903, 6.082], [7.726, 0.898, 5.39], [8.854, 3.548, 9.477], [2.316, 5.132, 11.219], [0.268, 4.088, 5.346], [0.856, 7.983, 5.448], [8.335, 4.82, 23.941], [6.977, 8.275, 20.181], [1.79, 3.067, 23.565], [4.677, 0.187, 15.945], [8.332, 1.321, 23.937], [0.319, 10.069, 22.18], [9.705, 8.318, 22.466], [4.249, 1.268, 20.178], [8.673, 2.725, 14.962], [0.317, 3.07, 22.178], [5.603, 8.282, 18.72], [1.32, 3.435, 19.011], [9.394, 4.842, 20.338], [3.042, 10.075, 21.982], [4.304, 8.276, 20.343], [1.791, 10.068, 23.567], [1.791, 6.567, 23.561], [7.042, 6.568, 23.569], [1.737, 1.272, 20.17], [3.062, 2.926, 19.844], [4.457, 8.32, 22.464], [2.787, 10.078, 19.891], [3.085, 8.32, 23.933], [8.073, 10.193, 19.778], [8.086, 6.549, 19.913], [9.132, 0.284, 18.01], [7.038, 3.068, 23.566], [9.508, 1.293, 20.332], [8.004, 3.144, 19.831], [0.073, 4.757, 18.132], [0.642, 1.319, 23.993], [4.017, 9.713, 18.272], [3.085, 4.818, 23.932], [9.705, 1.318, 22.466], [10.041, 4.13, 14.807], [5.894, 8.322, 23.994], [5.567, 3.067, 22.176], [2.029, 0.678, 15.036], [6.98, 1.353, 19.937], [2.462, 8.616, 15.919], [0.313, 1.48, 18.706], [3.044, 6.57, 21.978], [6.747, 3.17, 18.184], [5.57, 6.57, 22.179], [4.452, 1.318, 22.466], [0.644, 4.821, 23.991], [9.538, 8.49, 20.148], [8.293, 10.069, 21.982], [7.04, 10.068, 23.566], [9.703, 4.819, 22.466], [8.335, 8.318, 23.939], [8.582, 6.995, 16.535], [0.644, 8.316, 23.992], [3.075, 6.602, 19.852], [0.397, 8.139, 18.669], [3.831, 2.945, 15.175], [1.467, 6.284, 18.641], [9.379, 3.091, 18.396], [4.52, 6.47, 18.393], [8.292, 6.568, 21.983], [0.32, 6.568, 22.172], [5.893, 4.818, 23.99], [9.282, 5.135, 16.425], [1.182, 4.254, 16.365], [4.456, 4.818, 22.462], [5.891, 1.318, 23.992], [3.038, 3.064, 21.978], [3.084, 1.32, 23.941], [3.796, 4.786, 20.409], [8.289, 3.072, 21.982], [1.829, 8.286, 20.124], [5.571, 10.07, 22.173], [5.608, 1.244, 18.056], [5.636, 4.73, 17.938], [6.248, 2.774, 14.763], [8.126, 7.328, 14.639], [3.058, 10.258, 16.519], [7.015, 1.321, 16.197], [9.511, 10.307, 15.019], [2.674, 1.588, 17.432], [1.268, 10.018, 18.335], [1.803, 1.295, 12.829], [2.172, 2.643, 15.833], [0.346, 1.237, 11.325], [6.811, 5.022, 19.718], [6.704, 9.865, 18.242], [7.01, 6.975, 17.828], [0.168, 6.723, 14.281], [0.183, 1.834, 16.606], [10.146, 8.222, 16.719], [8.953, 1.075, 16.158], [1.088, 2.965, 14.119], [9.475, 6.537, 18.465], [0.722, 8.796, 14.689], [4.233, 3.514, 18.188], [5.971, 4.656, 16.155]]}, "structure_after_r2SCAN": {"cell_angstrom": [10.5, 10.5, 29.0], "elements": "O O O Si O O Si Si O O O O O O Si O O Si Si O O O Si O O Si Si Si Si O O O Si Si O O O O O O O O O Si O Si O O O O O O Si Si Si O Si O Si O Si O O Si O Si Si O O O O O O O Hf O O O Hf O O O Hf O O O O Hf Hf Hf O Hf Hf Hf O Hf Hf O Hf O Hf Hf O O O Hf Hf O O O O O Hf O O O Hf O O O Hf Hf O Hf O Hf Hf O O O O O O O O O Hf O O O O O O O Gd Nb Gd O Nb O O O O Gd Nb O O O O O O O Nb O O Gd O O", "tags": "001010111011001110000110000011110101011110001100110011000111111100001100212122211211121222112121112111212212211112122212222121111112221122221212111111111111111111111111", "positions_angstrom": [[1.993, 1.491, 8.601], [4.124, 2.274, 7.204], [1.963, 9.372, 12.412], [9.264, 4.665, 5.68], [8.827, 9.033, 9.935], [5.684, 2.677, 5.172], [4.633, 10.267, 9.238], [3.532, 4.097, 10.875], [8.226, 1.034, 9.944], [8.797, 4.752, 7.234], [7.018, 8.323, 11.861], [0.837, 5.488, 8.893], [2.145, 7.383, 7.664], [10.11, 0.345, 8.356], [6.25, 5.272, 10.242], [9.449, 7.723, 12.158], [3.458, 3.681, 9.34], [0.971, 0.713, 7.593], [4.201, 2.12, 5.598], [4.209, 0.537, 5.236], [8.827, 8.846, 5.689], [3.504, 2.677, 11.695], [8.689, 10.342, 8.948], [0.707, 1.694, 6.31], [6.186, 9.282, 5.669], [2.077, 8.446, 6.431], [9.853, 7.606, 5.999], [4.667, 9.713, 6.057], [4.812, 1.588, 11.561], [4.364, 8.163, 11.733], [7.573, 5.112, 11.164], [6.545, 4.584, 8.807], [0.854, 7.152, 8.628], [8.841, 4.102, 11.04], [7.365, 2.613, 7.303], [5.0, 4.704, 11.099], [4.688, 10.034, 7.645], [3.249, 9.692, 9.94], [8.868, 5.081, 13.443], [0.964, 7.359, 10.272], [3.999, 0.291, 12.172], [10.065, 7.369, 7.625], [2.804, 2.816, 5.025], [7.881, 3.848, 8.221], [4.904, 1.246, 9.922], [9.048, 1.253, 11.354], [1.689, 9.894, 7.036], [1.978, 3.761, 7.302], [10.259, 4.895, 11.258], [5.915, 6.816, 9.999], [3.549, 8.567, 5.756], [7.71, 10.076, 7.692], [3.314, 9.398, 11.567], [9.295, 6.647, 13.392], [2.926, 2.761, 8.171], [8.186, 3.61, 5.006], [1.425, 3.113, 5.917], [5.823, 9.358, 9.845], [8.498, 8.9, 11.543], [8.617, 10.395, 12.196], [5.762, 8.139, 10.89], [8.577, 2.746, 11.942], [6.046, 2.086, 12.399], [0.967, 5.662, 10.493], [9.304, 6.249, 5.263], [7.235, 2.443, 5.681], [7.643, 9.903, 6.082], [7.726, 0.898, 5.39], [8.841, 3.577, 9.494], [2.324, 5.119, 11.215], [0.268, 4.088, 5.346], [0.856, 7.983, 5.448], [8.924, 4.87, 23.555], [7.562, 8.337, 19.816], [2.38, 3.117, 23.179], [5.275, 0.124, 15.609], [8.922, 1.37, 23.551], [0.909, 10.118, 21.794], [10.295, 8.367, 22.08], [4.837, 1.324, 19.802], [9.457, 2.852, 14.636], [0.907, 3.119, 21.792], [6.146, 8.346, 18.384], [1.911, 3.49, 18.66], [9.998, 4.879, 19.951], [3.632, 10.125, 21.596], [4.888, 8.33, 19.988], [2.381, 10.118, 23.182], [2.381, 6.616, 23.175], [7.632, 6.617, 23.183], [2.331, 1.33, 19.8], [3.671, 2.972, 19.449], [5.047, 8.37, 22.078], [3.382, 10.151, 19.524], [3.675, 8.37, 23.548], [8.66, 10.227, 19.388], [8.605, 6.58, 19.595], [9.715, 0.35, 17.614], [7.628, 3.117, 23.18], [10.086, 1.329, 19.96], [8.576, 3.146, 19.468], [0.611, 4.82, 17.909], [1.232, 1.369, 23.608], [4.587, 9.737, 17.918], [3.675, 4.867, 23.546], [10.295, 1.368, 22.08], [10.706, 4.406, 14.565], [6.484, 8.372, 23.608], [6.157, 3.117, 21.79], [2.733, 0.96, 14.743], [7.568, 1.369, 19.514], [2.886, 8.715, 15.465], [0.909, 1.54, 18.363], [3.634, 6.619, 21.592], [7.346, 3.216, 17.811], [6.159, 6.62, 21.793], [5.042, 1.367, 22.08], [1.234, 4.871, 23.605], [10.142, 8.6, 19.81], [8.883, 10.118, 21.597], [7.63, 10.118, 23.18], [10.293, 4.868, 22.08], [8.925, 8.368, 23.553], [9.07, 7.008, 16.355], [1.234, 8.365, 23.606], [3.646, 6.652, 19.488], [0.981, 8.21, 18.356], [4.504, 3.217, 14.93], [2.017, 6.351, 18.329], [9.962, 3.119, 18.054], [5.053, 6.57, 18.034], [8.882, 6.618, 21.597], [0.909, 6.617, 21.786], [6.483, 4.868, 23.605], [9.805, 5.196, 16.221], [1.707, 4.434, 16.09], [5.046, 4.868, 22.076], [6.481, 1.367, 23.606], [3.628, 3.114, 21.593], [3.674, 1.37, 23.556], [4.379, 4.842, 20.03], [8.879, 3.122, 21.596], [2.429, 8.357, 19.756], [6.161, 10.119, 21.787], [6.213, 1.281, 17.541], [6.266, 4.824, 17.576], [7.148, 3.103, 14.183], [8.515, 7.489, 14.531], [3.588, 10.323, 16.142], [7.665, 1.47, 15.681], [10.373, 10.565, 14.444], [3.346, 1.665, 17.16], [1.857, 10.073, 17.968], [1.762, 1.305, 12.723], [2.868, 2.839, 15.568], [0.133, 1.342, 11.318], [7.406, 5.01, 19.431], [7.31, 9.859, 17.823], [7.519, 6.918, 17.61], [0.384, 6.458, 13.899], [0.841, 1.908, 16.307], [10.617, 8.267, 16.416], [9.625, 1.176, 15.759], [1.679, 3.22, 13.861], [10.031, 6.644, 18.204], [1.052, 8.62, 14.361], [4.8, 3.639, 17.792], [6.68, 4.795, 15.791]]}, "run_times": ["melt and quench of 2 cells with the learned potential PET-MAD, 64 runs (168 atoms): 2,176 to 6,065 s each on 4 vCPUs (AMD EPYC, Intel Xeon).", "r²SCAN relaxation in VASP, 128 runs (168 atoms): 936 to 8,833 s each on 16 vCPUs (AMD EPYC, Intel Xeon).", "HSE06 single point in VASP, 4 runs (168 atoms): 1,689 to 2,091 s each on 16 vCPUs (AMD EPYC)."]}